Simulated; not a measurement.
{"formula": "Mg2GeO4", "space_group": "Pnma", "property": "point defect", "of": {"defect": "Sb on Ge's site"}, "method": {"name": "r²SCAN supercell at one k-point, searched from several starting structures in PBEsol, relaxed in VASP, given its energies by single points in our DFT code, corrected for its size, and set against HSE06's band edges", "program": "VASP 6.6.1 for the supercells' structures, with our DFT code for their energies, our DFT code for the band edges and the permittivity, and pydefect 0.10.1 for the correction", "known_error": "Twenty donors' levels were 0.15 eV from measured ones on average, but the seven deeper than 0.1 eV were 0.4 off and the worst 1.4; formation energies were 0.5 eV off for Schottky and Frenkel pairs, nearly all in halides, and a like calculation of neutral oxygen vacancies was 0.8 eV off. All those tests but the oxygen vacancies' had VASP's energies for the supercells, and not our DFT code's. The cells weren't relaxed again in our DFT code, which would usually change the energies only slightly. A capture's relaxation and emission peak are more sensitive to that."}, "notes": ["Charges from +1 to −1 were calculated, in a supercell of 112 atoms whose images lie 11.5 Å apart. There, at one mean-value k-point, away from Γ, VASP relaxed nine defect structures with PBEsol, and then, with r²SCAN, the best at each charge that the defect held. A relaxation stops, often at its first step in the second functional, once it is predicted to gain under 4 meV more in the first or 8 meV in the second, and that gain is counted. One that runs out of steps may have up to 50 meV left. The size correction (after Kumagai and Oba) uses a static permittivity of 7.4 to 7.7 by axis.", "The remaining notes are on the crystal's structure and ground state.", "A real form can lie above another if it is made at high pressure or temperature. DFT can also misrank two forms, as r²SCAN puts rutile above anatase, and hcp Co above bcc.", "The gap in r²SCAN is typically 20 to 30% too narrow, by our tests."], "caution": "Some of these results are doubtful; see the notes after them.", "structure": {"cell": {"a": 10.292, "b": 6.023, "c": 4.913}, "sites": [["Mg", "4a", 0, 0, 0], ["Mg", "4c", 0.2243, 0.25, 0.4928], ["Ge", "4c", 0.4053, 0.25, 0.9356], ["O", "4c", 0.06, 0.25, 0.7292], ["O", "4c", 0.4082, 0.25, 0.2883], ["O", "8d", 0.1647, 0.521, 0.2661]], "relaxed_in": "r²SCAN", "starting_structure": "a calculated one from the Materials Project"}, "values": {"host_band_gap_eV": 5.47, "stable_charges": [1, 0, -1], "transition_levels": [{"charges": "+1/0", "above_valence_band_eV": 3.64, "below_conduction_band_eV": 1.84}, {"charges": "0/-1", "above_valence_band_eV": 4.37, "below_conduction_band_eV": 1.1}], "formation_energy_with_fermi_level_at_valence_band_top_eV": {"+1": -1.36, "0": 2.28, "-1": 6.65}, "formation_energy_with_fermi_level_in_mid_gap_eV": 1.38, "growth_for_these_energies": {"favours_the_defect": "most", "chemical_potentials_from_elements_at_0_K_eV": {"Sb": -0.48, "Ge": -1.45}, "in_equilibrium_with": ["solid Mg₁₄Ge₅O₂₄ from the Materials Project", "solid MgSb₂O₄ from the Materials Project", "solid MgSb₂O₆ from the Materials Project"]}, "unpaired_electrons": {"+1": 0, "0": 1, "-1": 0}, "capture_of_a_carrier": {"charge_before": 0, "captures": "hole", "zero_phonon_line_eV": 3.64, "relaxation_energy_eV": 1.42, "mean_phonon_energy_meV": 64, "huang_rhys_factor": null, "classical_barrier_to_nonradiative_capture_eV": null, "emission_peak_if_radiative_eV": 2.22, "emission_width_at_300_K_eV": 0.77}}, "ground_state": {"method": "r²SCAN", "program": "our DFT code", "energy_above_hull_meV_per_atom": 18, "magnetic_order": "none"}, "notes_on_the_results": {"notes": ["Aligned by the mean electrostatic potential, HSE06's valence-band top lies 0.85 eV below r²SCAN's, and its conduction-band bottom 0.27 eV above r²SCAN's, whose gap is 4.35 eV with the supercell's settings. Unless it is said below, a deep level stays put while those edges move, so its depth changes by that edge's shift.", "The formation energies and levels are from single points in our DFT code with r²SCAN, at the same k-point, on the structures that VASP relaxed: the perfect cell's and the defect's at charges of +1, 0 and −1. The elements' energies are our DFT code's too, as the chemical potentials are. The structures, the spins, the orbitals that decide which states count and the relaxation that follows a capture are VASP's. So are r²SCAN's own gap and band edges above, and the energy by which the perfect crystal traps a carrier, which therefore compares only roughly with the energies here.", "At a charge of +1, it has 4 O at 1.86 to 1.91 Å, where Ge had 4 O at 1.73 to 1.79 Å. At a charge of 0, with one unpaired electron and 89% of the atoms' spin on one Sb and three O, it has 4 O at 1.96 to 1.99 Å, where Ge had 4 O at 1.73 to 1.79 Å, and lies 0.4 Å off the site. At a charge of −1, it has 4 O at 2.03 to 2.09 Å, where Ge had 4 O at 1.73 to 1.79 Å, and lies 0.6 Å off the site.", "At a charge of 0 the defect can capture a hole from the valence-band top, which frees 3.64 eV. The atoms then move, by 3.8 amu^½ Å in mass-weighted distance, and give 1.42 eV to phonons, so the emission peaks at 2.22 eV. Of that relaxation, 0.34 eV is the correction for the cell's size, mostly for the ions' polarisation beyond it. The motion and its forces are only those within the cell. By the forces that set off that motion, the phonons' mean energy is 64 meV. That makes the band 0.71 eV wide at half its height in the cold, and 0.77 eV at 300 K. The classical barrier to capture and the Huang–Rhys factor are too sensitive to the small forces that were left on the initial structure to be given. Any error in HSE06's gap passes into these energies. Stiff modes rule the phonons' mean energy, so a Huang–Rhys factor made from it would be a lower bound. The hole is taken from its band's edge, though by this method it first traps itself in this crystal, by 0.74 eV, which would lower the zero-phonon line by as much. In our tests in GaN, this method's emission peaks were 0.15 to 0.9 eV too low.", "O₂ is taken as no richer than at 1000 K and 1 bar, and all else is at 0 K. With the Fermi level less than 1.36 eV above the valence-band top its energy is below zero, so it would form until it had pushed the Fermi level back.", "Only the nearest neighbours are listed, so longer bonds may be left out. HSE06 often makes so wide a gap too narrow, by a few tenths of an eV or, in the widest, by over 2 eV, so levels may lie further from one edge or both than is given, and one just inside the true gap may be missed. The edges' error also passes into the formation energies of charged states, and of those with a shallow or localised carrier.", "The remaining notes are on the crystal's structure and ground state.", "The crystal lies 18 meV per atom above another structure of this formula, a measured one (COD 9010486) in space group Fd-3m."]}, "run_times": {"this_property": ["Our DFT code, r²SCAN single point, 5 runs: from 12 s (28 atoms, 36 k-points) to 3.0 min (112 atoms, 1 k-point, spin-polarised) on 4 vCPUs, summing to 8.3 min.", "Our DFT code, HSE06 single point (28 atoms, 16 k-points): 42 s on 16 vCPUs (AMD EPYC).", "Our DFT code, r²SCAN single point with band energies (28 atoms, 64 k-points, bands at 4 k-points): 22 s on 4 vCPUs (AMD EPYC).", "Our DFT code, r²SCAN DFPT Γ-point phonons, permittivity and Born charges with their ground state (28 atoms, 36 k-points, further k-points of its own for the field's response): 74 s on 16 vCPUs (AMD EPYC).", "pydefect, finite-size charge corrections, 10 runs: 2 to 3 s each on 4 vCPUs (AMD EPYC), summing to 24 s.", "Its runs, timed or not, include those on the perfect crystal, and any on an element, but not those behind its hull of competing phases."]}}